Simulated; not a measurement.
{"formula": "InGa2Sb3", "space_group": "Cc", "property": "doping limits", "method": {"name": "r²SCAN+rVV10 supercells of the charged native defects, at one k-point, corrected for their size, and set against HSE06's band edges", "program": "VASP 6.6.1, with our DFT code for the band edges and the permittivity, and pydefect 0.10.1 for the correction", "known_error": "Where two crystals' limits differed by 0.75 eV or more, the one with the lower value had reached the higher measured carrier density in 26 of 26 p-type pairs, mostly against three oxides, and 36 of 47 n-type ones, and in wide gaps the limits can be too hopeful by 0.7 eV or more."}, "notes": ["A limit is the Fermi level at which the first of these native defects costs nothing, and says nothing of whether a dopant dissolves or is shallow.", "The remaining notes are on the crystal's structure and ground state.", "The ground state's two gaps alone don't show whether spin–orbit coupling has inverted the bands.", "With spin–orbit coupling a gap in r²SCAN+rVV10 is usually too narrow, unless the bands are inverted, so it needn't be nearer the real one than the gap without."], "caution": "Some of these results are doubtful; see the notes after them.", "values": {"host_band_gap_eV": 0.64, "p_type_limit_above_valence_band_eV": -0.85, "n_type_limit_below_conduction_band_eV": -0.34, "growth_for_these_limits": "the best for each doping"}, "structure": {"cell": {"a": 7.64, "b": 13.249, "c": 7.629, "beta": 109.3}, "sites": [["In", "4a", 0, 0.0855, 0], ["Ga", "4a", 0.0002, 0.4168, -0.0002], ["Ga", "4a", 0.4995, 0.246, 0.9993], ["Sb", "4a", 0.3652, 0.4079, 0.1119], ["Sb", "4a", 0.3684, 0.2412, 0.6294], ["Sb", "4a", 0.3898, 0.0817, 0.1312]], "relaxed_in": "r²SCAN+rVV10", "starting_structure": "a calculated one from the Alexandria database"}, "ground_state": {"method": "r²SCAN+rVV10", "program": "our DFT code", "energy_above_hull_meV_per_atom": 7, "magnetic_order": "none"}, "notes_on_the_results": {"notes": ["The limits are from vacancies of In, Ga and Sb; interstitial In, Ga and Sb; the antisites Sb on Ga, Sb on In, Ga on Sb, Ga on In, In on Sb and In on Ga. Net charges are in brackets, with any spin. With its electrons paired, each is taken at its usual charges, or, if it has none, at growing charges of both signs, up to one that is too great for it, and beyond 4 only as far as its ions' full charges lead. Unpaired electrons are tried where one of those states has a level for them. A listed state needn't be the defect's stable one anywhere in the gap, and at a high charge may include carriers that the host traps beside it. The supercell has 48 atoms, and its images lie 11.7 Å apart. There, at one mean-value k-point, away from Γ, VASP relaxed 64 defect structures with PBEsol, and then, with r²SCAN+rVV10, each defect's best at each charge that it held. A relaxation stops, often at its first step in the second functional, once it is predicted to gain under 4 meV more in the first or 8 meV in the second, and that gain is counted. One that runs out of steps may have up to 50 meV left. The size correction (after Kumagai and Oba) uses a static permittivity of 14.4 to 15.1 by axis, from our DFT code's perturbation theory with r²SCAN. That functional gives this crystal a direct gap of only 0.32 eV, so the permittivity is a rough one, from a coarse k-mesh that avoids the points of high symmetry.", "Aligned by the mean electrostatic potential, HSE06's valence-band top lies 0.14 eV below r²SCAN+rVV10's, and its conduction-band bottom 0.20 eV above r²SCAN+rVV10's, whose gap is 0.31 eV with the supercell's settings. These values leave out spin–orbit coupling, which narrows the ground state's gap by 0.22 eV. The chemical potentials are bounded by the crystal's competing phases, calculated in our DFT code with r²SCAN+rVV10 at 0 K. Any lower form of its own formula is ignored. These energies put the crystal 7 meV per atom above its competing phases of other formulas, which is within the functional's error, so it is taken as level with them, which narrows the chemical potentials' range or fixes them.", "p-type limit: −0.85 eV, counted from the valence-band top into the gap, and so inside the band. Only with the Fermi level there would Sb on Ga (2+) cost nothing. This is with chemical potentials, counted from the elements at 0 K, of 0.00 eV for In, −0.01 eV for Ga and −0.40 eV for Sb, in equilibrium with elemental In, solid GaSb from the Materials Project and solid InSb from the Materials Project.", "In that growth, with the Fermi level at the valence-band top, the formation energies, in the order in which the donors would pin it, are 1.69 eV for Sb on Ga (2+), 1.71 eV for Sb on In (2+), 2.65 eV for interstitial In (3+), 3.07 eV for the Sb vacancy (3+), 2.33 eV for interstitial In (2+, spin 1/2), 1.30 eV for interstitial Ga (+), 3.94 eV for interstitial Sb (3+), 1.69 eV for interstitial In (+), 3.80 eV for interstitial Sb (2+, spin 1/2), 1.94 eV for Sb on In (+, spin 1/2), 2.04 eV for Sb on Ga (+, spin 1/2), 2.22 eV for the Sb vacancy (+) and 3.36 eV for interstitial Sb (+). Where a defect costs more at a greater charge, by these energies it never takes that charge with the Fermi level in the gap. Sb on Ga (2+) has 4 Sb at 2.82 to 2.86 Å, where Ga had 4 Sb at 2.65 Å.", "n-type limit: −0.34 eV, counted from the conduction-band bottom into the gap, and so inside the band. Only with the Fermi level there would the Ga vacancy (3−) and Ga on Sb (2−) cost nothing. This is with chemical potentials, counted from the elements at 0 K, of −0.29 eV for In, −0.30 eV for Ga and −0.11 eV for Sb, in equilibrium with solid GaSb from the Materials Project and solid InSb from the Materials Project.", "In that growth, with the Fermi level at the conduction-band bottom, the formation energies, in the order in which the acceptors would pin it, are 1.01 eV for the Ga vacancy (3−), 0.67 eV for Ga on Sb (2−), 1.20 eV for the In vacancy (3−), 1.05 eV for In on Sb (2−), 2.72 eV for the Sb vacancy (4−, spin 1/2), 2.05 eV for the Sb vacancy (3−), 1.81 eV for the Sb vacancy (2−, spin 1/2), 2.08 eV for the Sb vacancy (−) and 3.42 eV for interstitial Sb (−). Where a defect costs more at a greater charge, by these energies it never takes that charge with the Fermi level in the gap. For interstitial Sb (3−) there is only a rough estimate from PBEsol, by which it would pin the Fermi level later. Around the Ga vacancy (3−), its 4 nearest Sb (at first 2.65 Å away) move by 0.2 to 0.5 Å inwards.", "The Sb vacancy (2+), interstitial Ga (3+) and interstitial Ga (2+) are left out, since each doesn't hold that charge here, and takes electrons from the valence band or from distant atoms. Ga on In (2−), Ga on In (−), In on Ga (2−) and In on Ga (−) are left out, since each doesn't hold that charge here, and gives electrons to the conduction band or to distant atoms. Whether a defect holds a charge was tested only in PBEsol or r²SCAN, so a state that is left out might be held with the Fermi level between r²SCAN's band edge and HSE06's. Both limits lie beyond r²SCAN's own band edges, so such a state could pin the Fermi level sooner. A hole or an electron in a wide orbital that is made of a band's own states is taken to move with that band's edge from r²SCAN to HSE06. The formation energies above include that change, which is 0.27 eV for the Sb vacancy (+), 0.27 eV for interstitial Sb (3+), 0.27 eV for interstitial In (3+), 0.14 eV for interstitial In (2+, spin 1/2), 0.27 eV for the Sb vacancy (−) and 0.14 eV for the Sb vacancy (2−, spin 1/2). Far inside a band, a charge state that wasn't calculated can form first. So may one that the defect doesn't hold at the band's edge. Such a limit can therefore be too hopeful, by up to about 1 eV.", "The remaining notes are on the crystal's structure and ground state.", "In r²SCAN+rVV10, a gap as narrow as this crystal's is often half the real one, or less."]}, "run_times": {"this_property": ["Our DFT code, r²SCAN single point, 2 runs (12 atoms): 6 s (3×3×3 k-mesh) and 38 s (5×5×5 k-mesh) on 4 vCPUs.", "Our DFT code, r²SCAN single point with band energies, 4 runs (12 atoms, 4×4×4 k-mesh): from 13 s (bands at 4 k-points) to 68 s (bands at 94 k-points) on 4 vCPUs, summing to 1.9 min.", "Our DFT code, HSE06 single point with band energies (12 atoms, 36 k-points, bands at 1 k-point): 3.6 min on 16 vCPUs (Intel Xeon).", "Our DFT code, r²SCAN DFPT permittivity and Born charges with their ground state (12 atoms, 3×3×3 k-mesh): 8.5 min on 4 vCPUs (AMD EPYC 9R45).", "Our DFT code, r²SCAN DFPT Γ-point phonons with their ground state (12 atoms, 3×3×3 k-mesh): 3.0 min on one H100 GPU.", "pydefect, finite-size charge corrections, 87 runs: 2 to 3 s each on 4 vCPUs (AMD EPYC), summing to 3.8 min.", "Its runs, timed or not, include those on the perfect crystal, and any on an element, but not those behind its hull of competing phases."]}}